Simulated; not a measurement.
{"title": "A matched pair for the selective deposition of La₂O₃: LaCp₃, with aniline as the inhibitor, on TiN(100) and on SiO₂", "precursor": "LaCp₃ [tris(cyclopentadienyl)lanthanum]", "inhibitor": "aniline", "co-reactant": "H₂O [water]", "series": ["Selective deposition: each precursor, after aniline, on two surfaces. The first is bare TiN(100), and the second is amorphous SiO₂ with 4.1 OH per nm²"], "method": "Plane-wave PAW DFT, on periodic slabs. Learned potentials quenched any glass and proposed the poses and paths, and r²SCAN+rVV10 refined the lowest, so it gives the structures, bond lengths and charges. The other functionals' energies are single points on those structures, with hybrids only where the slab has a gap. A lower pose or path may exist, and only a few sorts of first reaction were searched. On a layer those were up to three sorts at what is left of the surface, and one attack on the inhibitor.", "known_errors": "Such calculations failed our test of whether they predict a measured selectivity. A kinetic rule, which we fixed beforehand, turned their energies into a call of growth on one surface, on the other, or with no selectivity. It was right for 22 of 50 published cases (44%), where always saying “no selectivity” is right for 25. Of the 25 selective cases it got 6 and had 3 backwards, and it called 9 of the other 25 selective. Where all the functionals agreed it was right for 19 of 38. On 24 further cases it got 11, as does that same guess. This tests the slabs, the energies and that rule together, and says nothing of any one energy's accuracy. The simpler comparisons of rates that are given here weren't tested themselves, and neither they nor the methods' agreement should be read as a forecast of whether or where a film grows. Each surface is one small, ideal patch, which is taken to stay as it is. A rate is that of the most reactive site that was found, however scarce, so a face with few such sites can seem as reactive as one with many. Steps, grain boundaries, dirt, later reactions, the precursor's decomposition in the gas and the growth of nuclei are left out, so a ratio of first steps' rates isn't a film's selectivity. This method's transition states missed our check against measurements: r²SCAN+rVV10 put 18 of 19, mostly of small molecules on silicon and metals, lower against the gas than experiments do, and was off by 0.38 eV on average (76% of their mean size, or 3.7 decades in a rate at 250 °C), and rev-vdW-DF2 by 0.30 eV (59%). A second check judged r²SCAN+rVV10's mean errors by pass marks that we fixed beforehand. Its measurements are mostly of small molecules, and its desorptions mostly of weakly bound ones, near 200 K. The 55 free-energy barriers to desorption from metals were 22% off, mostly too high, which passes, but is no better than guessing one value for all (rev-vdW-DF2 was 30% off, mostly too low, and misses). Without Au and Ag r²SCAN+rVV10's error is 32%, which would miss. The 31 on bare oxides and graphite were 18% off, which passes (rev-vdW-DF2 was 29% off, and misses). The 20 prefactors of desorption were 1.5 decades off, mostly too high, which only just passes, but is no better than guessing one value for all. The 16 free-energy barriers to a first reaction on metals were 26% off, mostly too low, which misses (rev-vdW-DF2 was 26% off, mostly too low, and misses). The 14 free-energy barriers to a layer's decomposition on metals were 51% off, mostly too high, which misses, and is no better than guessing one value for all (rev-vdW-DF2 was 50% off, and misses). The worst was four times too high, in a perfect layer that left its fragments no free site, and 3 more layers gave no value. The 10 chances that a precursor reacts at a collision were 4.2 decades off, too high in 8, which misses, and is no better than guessing one value for all (rev-vdW-DF2 was 4.0 decades off, too high in 8, and misses). About half of those references are our estimates from the dose that saturates a face, whereas the calculation is for its best site. The 12 chances that H₂ or CH₄ reacts at a collision with a metal were 1.6 decades off, too high in 12, which passes (rev-vdW-DF2 was 1.0 decades off, too high in 10, and passes). The 43 full layers' densities were 27% off, which misses. On metals the outcome was right for 42 of 43 molecules that react on heating, and 18 of 27 that leave whole, which misses. Another 5 of its slowest cases hadn't ended. No rate was checked for a precursor of Mo, Ru or Hf, on a native oxide, or for any precursor on a layer. The SiO₂ slab isn't in its lowest form. The values here count from the slab as it was prepared, unless they say otherwise.", "definitions": "Energies are electronic ones, in eV, with no zero-point term. A binding energy, a top and a reaction energy count from the surface and the molecule apart, and are negative where they lie lower. A reaction's top is its highest saddle, or what stands in for one, and its products may lie higher still. Its barrier is that top above the whole molecule's bound state, as it's given. No barrier was searched between that state and the gas or a path's start, so the desorption barrier is taken as the binding's size. A reaction's values are those of the site where its path was followed, and its product may lie lower at another. A table of the fastest reaction's rates takes each method's own fastest at each temperature. But on a layer each reaction's way in from the gas was followed too, and gives the top where it's the harder step. A layer's loss counts from the intact layer, with any co-reactant apart. It's that of one of the better-held molecules, so a weaker one may go sooner, and the last ones later. A method that has no value for it is given r²SCAN+rVV10's in the fates. Those and the uptakes are a freshly dosed layer's, before any co-reactant. A star marks what is bound to the surface, and ·H a molecule or ligand that has taken up a hydrogen.", "rates": {"about": "Rates are by transition-state theory, from each named method's energies on r²SCAN+rVV10's structures, with a value for each temperature. The spread is the range of the methods' logarithms. rev-vdW-DF2 and optB88-vdW are close kin, so their agreement shows little. Gases are ideal, with their translation, rigid rotation, symmetry number and spin. Calculated vibrations are r²SCAN+rVV10's harmonic ones, of the whole molecule and of the surface's light atoms that it engages. A small imaginary one counts as real, and any under 50 cm⁻¹ is raised to that. Estimated vibrations come from a rule of ours, which turns a gas's rigid motions into soft vibrations and is fitted to calculated ones, so their prefactors are only typical ones. On 919 calculated states, most of them outside that fit, it misses the free energy's thermal part by 12% on average (about 13-fold in a rate at 280 °C), and by far more with bulky ligands, so it's shifted to match a like calculated state where there is one. For a bulky precursor that is bonded or reacting on an insulator's layer, that shift instead comes from fits of ours to how tightly its structure is held, made on about 4,000 calculated states. With each face left out in turn, they miss those states' thermal part by 5% on average (about threefold in a rate at 250 °C). They're less sure in the most crowded states, and at a top that is no saddle. On a conductor's layer the same fits are used, and are less sure, since they were made on insulators. They're corrected there by half of their mean miss on the clean face, for that precursor or else for others. Every site is taken to cover 0.2 nm², to match the calculated one, to ignore its neighbours and to trap each molecule that strikes it while it's empty. Desorption follows from that by detailed balance. “At once” marks a constant over kT/h, about 10¹³ s⁻¹, where this theory fails and no spread is given. A reaction's rate is how fast an unreacted site is converted for good, if that were its only reaction. A product can fall back until its by-product leaves, or until a further step uses it up, which is assumed to take a second. Only the time that a site spends unreacted is counted, so a rate can exceed that step's. A layer's group that leaves as a molecule counts as lost only once it's in the gas. An H atom that splits off an arriving molecule on a metal is assumed not to return. The rate includes the wait for a molecule, so it can't exceed the collisions, and methods that all reach that limit may still differ on the barrier. Tunnelling, other conformers and a weakly bound molecule's free gliding are left out, so the spread isn't the whole error. These are single steps on an ideal face, and not rates of growth.", "celsius": [150, 250, 350], "pressures_Pa": {"precursor": 10, "inhibitor": 100, "co-reactant": 100}}, "surfaces": {"TiN(100)": {"is": "bare TiN(100)", "work_function_eV": {"r²SCAN+rVV10": 2.79}}, "SiO₂": {"is": "amorphous SiO₂ with 4.1 OH per nm²", "note": "This is one patch of 1.5 nm² of one glass, whose sites differ from each other and from other patches'. It has strained small rings, and hollows about 5 Å deep.", "slab's_band_edges_from_the_vacuum_eV": {"r²SCAN+rVV10": {"highest_filled": -8.15, "lowest_empty": -1.93}, "HSE06-D3(BJ)": {"highest_filled": -9.09, "lowest_empty": -1.75}}}}, "precursor_on_the_clean_surfaces": {"TiN(100)": {"cell": "1.16 nm², 104 atoms before the gas, 3×3 k-points and 510 eV", "whole_molecule": {"held_by": "1 bond between its La and the face's N", "shortest_distances_Å": {"its La to the face's N": 3.14}, "bader_charge_of_the_bound_molecule_e": -0.13, "binding_energy_eV": {"r²SCAN+rVV10": -1.31, "rev-vdW-DF2": -1.02, "optB88-vdW": -1.3, "spread": "0.29 eV (22%)"}, "vibrations": "calculated", "desorption": {"log10_prefactor_per_second_at_250_C": 18.5, "log10_rate_constant_per_second": {"r²SCAN+rVV10": [4.1, 6.9, 8.7], "rev-vdW-DF2": [7.6, 9.7, 11.1], "optB88-vdW": [4.2, 7.0, 8.8], "spread": [2.8, 2.4]}}}, "fastest_reaction_by_r²SCAN+rVV10_at_250_C": {"equation": "LaCp₃ → C₁₅H₁₄La* + H*, by C–H scission, on the face's metal atoms", "doubts": ["Some of these results are doubtful; see the notes after them."], "sort": "scission of one of its C–H bonds on the face's metal atoms", "lengths_at_its_top_Å": {"C–H, parting": 1.46}, "bader_charge_of_the_gas's_atoms_at_its_end_e": -1.18, "reaction_energy_eV": {"r²SCAN+rVV10": -1.32, "rev-vdW-DF2": -0.83, "optB88-vdW": -1.23, "spread": "0.49 eV (37%)"}, "vibrations": "calculated", "log10_prefactor_per_second_at_250_C": 13.6, "notes_on_the_results": {"doubts": ["By r²SCAN+rVV10 at 250 °C its H could return within a second, so its rate holds only if that H is carried off."]}}, "other_reactions": [{"equation": "LaCp₃ → La(C₅H₅)₂* + C₅H₅*", "doubts": ["Some of these results are doubtful; see the notes after them."], "r²SCAN+rVV10": {"reaction_energy_eV": -1.05}, "notes_on_the_results": {"doubts": ["At 250 °C its product mostly falls back.", "On its path the molecule comes near its periodic image, so the values include that contact."]}}, {"equation": "LaCp₃ → C₁₅H₁₄La* + H*, by C–H scission, with the H going to the face's N", "r²SCAN+rVV10": {"reaction_energy_eV": -0.58}, "notes_on_the_results": {"doubts": ["At 250 °C its product mostly falls back."]}}]}, "SiO₂": {"cell": "1.45 nm², 101 atoms before the gas, 1×1 k-points and 540 eV", "whole_molecule": {"held_by": "1 bond between its La and the face's O", "shortest_distances_Å": {"its La to the face's O": 2.76}, "its_most_stretched_bond": "La–C, by 4%", "bader_charge_of_the_bound_molecule_e": 0.05, "binding_energy_eV": {"r²SCAN+rVV10": -1.51, "rev-vdW-DF2": -1.4, "optB88-vdW": -1.75, "HSE06-D3(BJ)": -1.61, "ωB97M-V": -1.59, "spread": "0.35 eV (23%)"}, "vibrations": "calculated", "desorption": {"log10_prefactor_per_second_at_250_C": 18.0, "log10_rate_constant_per_second": {"r²SCAN+rVV10": [1.3, 6.7], "rev-vdW-DF2": [2.6, 5.6, 7.6], "optB88-vdW": [-1.6, 2.2], "HSE06-D3(BJ)": [0.2, 5.9], "ωB97M-V": [0.4, 3.8, 6.0]}}}, "fastest_reaction_by_r²SCAN+rVV10_at_250_C": {"equation": "O–H* + LaCp₃ → O–La(C₅H₅)₂* + CpH", "sort": "exchange of its C₅H₅ with the face's O–H", "lengths_at_its_top_Å": {"O–H, parting": 1.26, "H–C, forming": 1.37, "La–O, forming": 2.61}, "reaction_energy_with_the_by_product_in_the_gas_eV": {"r²SCAN+rVV10": -0.9, "rev-vdW-DF2": -0.87, "optB88-vdW": -1.18, "HSE06-D3(BJ)": -1.02, "ωB97M-V": -1.01, "spread": "0.31 eV (34%)"}, "desorption_barrier_of_the_by_product_eV": {"r²SCAN+rVV10": 0.67, "rev-vdW-DF2": 0.58, "optB88-vdW": 0.74, "HSE06-D3(BJ)": 0.63, "ωB97M-V": 0.71, "spread": "0.16 eV (24%)"}, "vibrations": "calculated", "log10_prefactor_per_second_at_250_C": 12.5}}}, "inhibitor_on_the_clean_surfaces": {"TiN(100)": {"cell": "1.16 nm², 104 atoms before the gas, 3×3 k-points and 510 eV", "whole_molecule": {"held_by": "1 bond between its N and the face's Ti", "shortest_distances_Å": {"its N to the face's Ti": 2.37}, "bader_charge_of_the_bound_molecule_e": -0.05, "binding_energy_eV": {"r²SCAN+rVV10": -1.35, "rev-vdW-DF2": -1.16, "optB88-vdW": -1.31, "spread": "0.19 eV (14%)"}, "vibrations": "calculated", "desorption": {"log10_prefactor_per_second_at_250_C": 17.6, "log10_rate_constant_per_second": {"r²SCAN+rVV10": [2.8, 5.7, 7.6], "rev-vdW-DF2": [5.0, 7.5, 9.1], "optB88-vdW": [3.2, 6.0, 7.9], "spread": [2.2, 1.8, 1.5]}}}, "fastest_reaction_by_r²SCAN+rVV10_at_250_C": {"equation": "aniline → NHPh* + H*, by N–H scission, with the H going to the face's N", "doubts": ["Some of these results are doubtful; see the notes after them."], "sort": "scission of its N–H bond at the face's N", "lengths_at_its_top_Å": {"N–H, parting": 1.37, "H–N, forming": 1.25}, "bader_charge_of_the_gas's_atoms_at_its_end_e": -0.31, "reaction_energy_eV": {"r²SCAN+rVV10": -0.71, "rev-vdW-DF2": -0.42, "optB88-vdW": -0.57, "spread": "0.29 eV (41%)"}, "vibrations": "calculated and estimated", "log10_prefactor_per_second_at_250_C": 12.7, "notes_on_the_results": {"doubts": ["By r²SCAN+rVV10 at 250 °C its H could return within a second, so its rate holds only if that H is carried off."]}}, "other_reactions": [{"equation": "aniline → C₆H₆N* + H*, by C–H scission, on the face's metal atoms", "doubts": ["Some of these results are doubtful; see the notes after them."], "r²SCAN+rVV10": {"reaction_energy_eV": -0.55}, "notes_on_the_results": {"doubts": ["Its reaction energy is that of a lower form of the product, to which no way was calculated."]}}, {"equation": "aniline → C₆H₆N* + H*, by C–H scission, with the H going to the face's N", "r²SCAN+rVV10": {"reaction_energy_eV": -0.03}, "notes_on_the_results": {"doubts": ["At 250 °C its product mostly falls back."]}}]}, "SiO₂": {"cell": "1.45 nm², 101 atoms before the gas, 1×1 k-points and 540 eV", "whole_molecule": {"held_by": "1 hydrogen bond between its N and the face's H", "shortest_distances_Å": {"its N to the face's H": 1.73}, "bader_charge_of_the_bound_molecule_e": 0.11, "binding_energy_eV": {"r²SCAN+rVV10": -1.13, "rev-vdW-DF2": -1.03, "optB88-vdW": -1.3, "HSE06-D3(BJ)": -1.16, "ωB97M-V": -1.17, "spread": "0.27 eV (24%)"}, "vibrations": "calculated", "desorption": {"log10_prefactor_per_second_at_250_C": 17.4, "log10_rate_constant_per_second": {"r²SCAN+rVV10": [7.5, 9.0], "rev-vdW-DF2": [6.3, 8.5, 9.9], "optB88-vdW": [5.8, 7.7], "HSE06-D3(BJ)": [7.2, 8.8], "ωB97M-V": [7.1, 8.7]}}}, "fastest_reaction_by_r²SCAN+rVV10_at_250_C": {"equation": "OH* + aniline → NHPh* + H₂O", "doubts": ["Some of these results are doubtful; see the notes after them."], "sort": "condensation of its N–H with the face's O–H group", "lengths_at_its_top_Å": {"N–H, parting": 1.34, "O–H, parting": 1.34, "Si–N, forming": 1.85, "H–O, forming": 1.18}, "desorption_barrier_of_the_by_product_eV": {"r²SCAN+rVV10": 0.5, "rev-vdW-DF2": 0.38, "optB88-vdW": 0.46, "HSE06-D3(BJ)": 0.39, "ωB97M-V": 0.47, "spread": "0.12 eV (24%)"}, "vibrations": "calculated", "log10_prefactor_per_second_at_250_C": 11.8, "notes_on_the_results": {"doubts": ["An approximate top stands in for its transition state, so its rate is rough.", "Its top is a saddle that a separate search of ours found, and wasn't converged again here."]}}, "other_reactions": [{"equation": "aniline → NHPh* + H*, by N–H scission, opening one of the face's Si–O bonds", "r²SCAN+rVV10": {"reaction_energy_eV": -0.46}, "notes_on_the_results": {"doubts": ["At 250 °C its product mostly falls back."]}}]}}, "inhibitor_layers": {"TiN(100)": {"form": "a layer of C₆H₆N from aniline, held by N–Ti bonds (aniline → C₆H₆N* + ½ H₂)", "doubts": ["Some of these results are doubtful; see the notes after them."], "molecules_in_the_cell": 8, "height_Å": 6.5, "bonds_to_the_face": {"N–Ti": {"for_each_molecule": 1.0, "mean_Å": 1.97}}, "share_of_the_face_hidden_from_above": 0.92, "widest_opening_from_above_Å": 0.9, "widest_opening_with_one_missing_Å": 2.0, "energy_of_adding_the_first_eV": {"r²SCAN+rVV10": -1.27, "rev-vdW-DF2": -0.99, "optB88-vdW": -1.19, "spread": "0.28 eV (22%)"}, "loss_by_H₂O": {"equation": "C₆H₆N* + H₂O → aniline + OH*", "note": "In r²SCAN+rVV10 its top is crossed far faster than this, and the rate is set by the escape of what leaves.", "reaction_energy_with_the_by_product_adsorbed_eV": {"r²SCAN+rVV10": -1.43, "rev-vdW-DF2": -1.23, "optB88-vdW": -1.3, "spread": "0.20 eV (14%)"}, "reaction_energy_with_the_by_product_in_the_gas_eV": {"r²SCAN+rVV10": 0.3, "rev-vdW-DF2": 0.34, "optB88-vdW": 0.52, "spread": "0.22 eV (73%)"}, "the_same_with_the_product_settled_to_a_lower_form_which_the_rates_do_not_use_eV": {"r²SCAN+rVV10": 0.02, "rev-vdW-DF2": 0.1, "optB88-vdW": 0.26, "spread": "0.24 eV"}, "vibrations": "calculated"}, "notes_on_the_results": {"doubts": ["The program warned of the cell with 4 molecules (density in vacuum).", "The program warned of the cell with 5 molecules (density in vacuum).", "The program warned of the cell with 6 molecules (density in vacuum).", "The program warned of the cell with 7 molecules (density in vacuum).", "The program warned of the cell with 8 molecules (density in vacuum).", "The program warned of the cell with 9 molecules (density in vacuum).", "The program warned of the layer with a hole (density in vacuum)."]}}, "SiO₂": {"form": "a layer of C₆H₆N from aniline, held by N–Si bonds, in place of some of the face's OH (aniline + OH* → C₆H₆N* + H₂O)", "molecules_in_the_cell": 5, "molecules_per_nm2": 3.4, "bonds_to_the_face": {"N–Si": {"mean_Å": 1.7}}, "hydrogen_bonds": {"the face's O–H to its N": {"for_each_molecule": 0.2, "mean_Å": 1.78}, "its N–H to the face's O": {"for_each_molecule": 0.2, "mean_Å": 2.17}}, "share_of_the_face_hidden_from_above": 0.81, "widest_opening_from_above_Å": 3.2, "widest_opening_with_one_missing_Å": 4.3, "energy_of_adding_the_first_eV": {"r²SCAN+rVV10": 0.11, "rev-vdW-DF2": 0.12, "optB88-vdW": -0.07, "HSE06-D3(BJ)": -0.05, "ωB97M-V": 0.0, "spread": "0.19 eV (173%)"}, "notes_on_the_results": {"doubts": ["By r²SCAN+rVV10 this form wouldn't be taken up in 100 s at 100 Pa and then stay for a second, between 100 and 300 °C, so the layer may not form.", "At 200 °C, with the inhibitor at 100 Pa and what it gives off at 0.1 Pa, this layer's free energy is about 0.4 eV a cell above that of a layer of 1 molecule, by r²SCAN+rVV10 and a lone molecule's thermal terms. So it would fill only with more of the inhibitor, or less of that gas."]}}}, "precursor_on_a_full_layer": {"TiN(100)": {"cell": "1.78 nm², with 264 atoms in the slab and its layer, 2×2 k-points and a cutoff of 510 eV", "not_searched": ["The clean face's reaction LaCp₃ → C₁₅H₁₄La* + H*, by C–H scission, with the H going to the face's N wasn't searched here."], "whole_molecule": {"held_by": "no bond or hydrogen bond, going by distances", "shortest_distances_Å": {"its La to an inhibitor's H": 2.83}, "height_of_its_La_above_the_undisturbed_layer's_highest_heavy_atom_Å": 3.2, "bader_charge_of_the_bound_molecule_e": 0.0, "binding_energy_eV": {"r²SCAN+rVV10": -0.82, "rev-vdW-DF2": -0.7, "optB88-vdW": -0.99, "spread": "0.29 eV (35%)"}, "vibrations": "estimated", "desorption": {"log10_prefactor_per_second_at_250_C": 17.6, "log10_rate_constant_per_second": {"r²SCAN+rVV10": [9.1, 10.7, 11.8], "rev-vdW-DF2": [10.6, 11.9, 12.8], "optB88-vdW": [7.1, 9.1, 10.4], "spread": [2.8, 2.4]}}}, "other_reactions": [{"equation": "LaCp₃ → C₁₅H₁₄La* + H*, by C–H scission, with the H going to an inhibitor's N", "r²SCAN+rVV10": {"reaction_energy_eV": 2.08}, "notes_on_the_results": {"doubts": ["At 250 °C its product mostly falls back."]}}]}, "SiO₂": "It wasn't calculated, since this layer isn't shown to stay at any of these temperatures, by any of the methods."}, "precursor_on_a_layer_with_one_molecule_missing": {"TiN(100)": {"cell": "1.78 nm², with 251 atoms in the slab and its layer, 2×2 k-points and a cutoff of 510 eV", "not_searched": ["The clean face's reaction LaCp₃ → C₁₅H₁₄La* + H*, by C–H scission, with the H going to the face's N wasn't searched here."], "whole_molecule": {"held_by": "no bond or hydrogen bond, going by distances", "shortest_distances_Å": {"its La to an inhibitor's C": 3.46}, "height_of_its_La_above_the_undisturbed_layer's_highest_heavy_atom_Å": 1.9, "bader_charge_of_the_bound_molecule_e": -0.03, "binding_energy_eV": {"r²SCAN+rVV10": -0.96, "rev-vdW-DF2": -0.85, "optB88-vdW": -1.21, "spread": "0.36 eV (38%)"}, "vibrations": "estimated", "desorption": {"log10_prefactor_per_second_at_250_C": 17.6, "log10_rate_constant_per_second": {"r²SCAN+rVV10": [7.4, 9.4, 10.7], "rev-vdW-DF2": [8.7, 10.4, 11.6], "optB88-vdW": [7.0, 8.6]}}}, "fastest_reaction_by_r²SCAN+rVV10_at_250_C": {"equation": "LaCp₃ → C₁₅H₁₄La* + H*, by C–H scission, with the H going to an inhibitor's N", "doubts": ["Some of these results are doubtful; see the notes after them."], "sort": "scission of one of its C–H bonds at an inhibitor's N", "lengths_at_its_top_Å": {"C–H, parting": 1.43}, "reaction_energy_eV": {"r²SCAN+rVV10": 0.0, "rev-vdW-DF2": 0.22, "optB88-vdW": -0.19, "spread": "0.41 eV"}, "vibrations": "estimated", "log10_prefactor_per_second_at_250_C": 10.6, "notes_on_the_results": {"doubts": ["By r²SCAN+rVV10 at 250 °C its product mostly falls back, so its rate rests on the assumed further step, and would be higher if that is quicker."]}}}, "SiO₂": "It wasn't calculated, since this layer isn't shown to stay at any of these temperatures, by any of the methods."}, "comparison": {"about": "These are calculated steps on ideal slabs, and no forecast of whether or where a film grows, even where the methods agree. A rule that we built on such steps called 22 of 50 published cases of selective deposition rightly (44%), where always saying “no selectivity” gets 25. What follows comes from the same states as the rates above. The precursor's uptake is how often an empty site gains it for at least a second. Where the bound molecule stays that long, every collision is assumed to count, less any that a calculated saddle before that state turns back. Otherwise it's the collisions times the chance of its likeliest reaction that leaves its central atom there. It has a range where a product can fall back or carry that atom off, or where the whole molecule, if it ignored its neighbours, would fill most sites but leaves within a second, as the further step that uses that state up takes a second or no time. Where r²SCAN+rVV10 has a by-product leave within that second, its calculated exit is the further step, and gives no range. By our own criterion the inhibitor stays where a lone molecule takes the layer's form within 100 s at 100 Pa, and then can't return to the gas within a second. A form that loses an H to a metal, or an acidic one to a bare metallic nitride's N or a metal's adsorbed O (whose hop to the metal is assumed), stays instead unless it's over 0.2 eV uphill in free energy, with that H adsorbed or gone as H₂ at 0.1 Pa, and always where we lack the H's energy. The layer is then taken to be complete, unless heat removes one of its molecules, or takes one over the top of a scission on a metal (other than a β hydrogen's), within a second, which may only thin it, and the precursor then has no rate. Nor has it where a form that wouldn't last crosses such a top, or loses one of two fragments other than H, sooner than it returns to the gas. Otherwise, where no form stays the surface is taken to be clean, though a few molecules may still break there, and where only another form does, whose layer wasn't calculated, the precursor has no rate. A layer is full by our own cut-off on what a further molecule gains, and a missing molecule's site is as it was before the inhibitor came. Further bonds, cross-links and reactions of a molecule's leftover ligands are left out, and only a few sorts of loss were searched. A form that has given off a by-product is assumed not to return, though on a hydroxylated oxide it might, by taking a neighbouring OH's proton.", "the_inhibitor's_fate": {"TiN(100)": {"note": "These leave out its decomposition, which has no calculated rate.", "r²SCAN+rVV10": ["stays unless it decomposes", "stays unless it decomposes", "stays unless it decomposes"], "rev-vdW-DF2": ["stays unless it decomposes", "stays unless it decomposes", "stays unless it decomposes"], "optB88-vdW": ["stays unless it decomposes", "stays unless it decomposes", "stays unless it decomposes"]}, "SiO₂": {"r²SCAN+rVV10": ["reacts too slowly to stay", "reacts too slowly to stay", "reacts too slowly to stay"], "rev-vdW-DF2": ["reacts too slowly to stay", "reacts too slowly to stay", "reacts too slowly to stay"], "optB88-vdW": ["reacts too slowly to stay", "reacts too slowly to stay", "reacts too slowly to stay"], "HSE06-D3(BJ)": ["reacts too slowly to stay", "reacts too slowly to stay", "reacts too slowly to stay"], "ωB97M-V": ["reacts too slowly to stay", "reacts too slowly to stay", "reacts too slowly to stay"]}}, "log10_of_the_precursor's_uptake_on_TiN(100)_over_that_on_SiO₂": {"without the inhibitor": {"r²SCAN+rVV10": ["-2.3 to 0.0", "-2.8 to 0.0", "-3.1 to 0.0"], "rev-vdW-DF2": ["-6.3 to 0.0", "-6.0 to -0.1", "-5.7 to -0.3"], "optB88-vdW": ["-2.8 to 0.0", "-3.2 to 0.0", "-3.4 to 0.0"], "spread": [4.0, 3.2, 2.6]}}, "at_250_C": {"without the inhibitor": "By r²SCAN+rVV10, on TiN(100) the precursor is taken up by reacting (LaCp₃ → C₁₅H₁₄La* + H*, by C–H scission, on the face's metal atoms), at about 10^1 s⁻¹, or at about 10^4 s⁻¹ if the product of another path (LaCp₃ → La(C₅H₅)₂* + C₅H₅*), which can fall back, is used up at once. On TiN(100) that holds only if the H that it loses doesn't return. On SiO₂ the precursor is taken up by reacting (O–H* + LaCp₃ → O–La(C₅H₅)₂* + CpH), at about 10^4 s⁻¹. Its calculated uptake is left undecided between the two by all 3 methods. It's over 1 s⁻¹ on both by r²SCAN+rVV10 and optB88-vdW."}}, "run_times": {"about": "Measured hours of all the calculations that this pair draws on, most of which other records share. A card is a GPU.", "programs": ["dft", "dft", "PET-MAD-S 1.6.0", "simple-dftd3 1.7"], "r²SCAN+rVV10": {"core_hours": 1911.82}, "rev-vdW-DF2": {"core_hours": 170.09}, "optB88-vdW": {"core_hours": 252.01}, "HSE06-D3(BJ)": {"core_hours": 16.34, "card_hours": 0.09}, "ωB97M-V": {"core_hours": 23.83, "card_hours": 0.17}, "searches, and other runs": {"core_hours": 734.72, "card_hours": 0.22}}}